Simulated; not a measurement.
{"formula": "Pb2Bi2NiTi3O12", "space_group": "P1", "property": "relaxed structure and formation energy", "method": {"name": "r²SCAN+U (U = 2.4 eV on Ni and 1.4 eV on Ti)", "program": "dft", "known_error": "On oxides and halides with a U in our tests, it missed measured formation enthalpies by 0.03 eV per atom and volumes by 1% on average. Its competing phases and elements may have used any of our builds. Put on one zero, their energies agreed within 0.13 meV per atom in nine of ten, but about one magnetic run in fifty ended in another state."}, "notes": ["The values with spin–orbit coupling rest on a further run, with no atom moved and the spins started along c. All the others leave it out. In our tests on four compounds of Pb, formation energies lay 0.12 eV per atom below measured enthalpies on average without the coupling, and 0.03 below with it.", "The hull is built from a list of measured and predicted phases of these elements, in the same method. Most of those were relaxed by a learned potential and then loosely by DFT, which in a few left the potential's cell as it was.", "The energies of the metals with a U, and of O₂, F₂ and Cl₂, each have a shift that is fitted to measured formation enthalpies.", "A label such as Pb1 counts that element's sites, in the structure's order.", "Our list of phases has no other structure of this formula, so none was compared.", "Its gap is called direct or indirect in the zone of the magnetic cell, which is twice as large as the crystal's primitive cell and folds its bands.", "In our tests on oxides of divalent Mn or Ni, the gap in r²SCAN with a U was mostly too narrow, by up to 1.8 eV.", "With spin–orbit coupling a gap in r²SCAN+U is usually too narrow, so it needn't be nearer the real one than the gap without.", "r²SCAN+U can choose the wrong magnetic order, or give one to a crystal that really has none."], "caution": "Some of these results are doubtful; see the notes after them.", "structure": {"cell": {"a": 5.495, "b": 5.86, "c": 9.649, "alpha": 85.16, "beta": 73.58, "gamma": 62.65}, "sites": [["Pb", "1a", 0, 0, 0], ["Pb", "1a", 0.4993, 0.2505, 0.7312], ["Bi", "1a", 0.4784, 0.7941, 0.2597], ["Bi", "1a", 0.9399, 0.5126, 0.4918], ["Ni", "1a", 0.7929, 0.0876, 0.3538], ["Ti", "1a", 0.2701, 0.8394, 0.6108], ["Ti", "1a", 0.2831, 0.3404, 0.1044], ["Ti", "1a", 0.783, 0.5867, 0.8628], ["O", "1a", 0.0838, 0.1488, 0.6997], ["O", "1a", 0.0879, 0.6452, 0.7153], ["O", "1a", 0.0802, 0.3862, 0.9589], ["O", "1a", 0.1081, 0.8922, 0.4543], ["O", "1a", 0.0782, 0.6256, 0.2162], ["O", "1a", 0.1088, 0.1224, 0.2007], ["O", "1a", 0.5788, 0.3928, 0.9573], ["O", "1a", 0.5874, 0.8796, 0.9621], ["O", "1a", 0.5921, 0.8817, 0.4579], ["O", "1a", 0.6007, 0.6493, 0.7032], ["O", "1a", 0.6195, 0.4167, 0.4683], ["O", "1a", 0.5751, 0.1296, 0.2058]], "relaxed_in": "r²SCAN+U (U = 2.4 eV on Ni and 1.4 eV on Ti)", "before_relaxation": {"source": "a calculated one from the Materials Project", "space_group": "P1", "cell": {"a": 5.675, "b": 5.705, "c": 9.817, "alpha": 89.82, "beta": 76.35, "gamma": 60.19}, "sites": [["Pb", "1a", 0, 0, 0], ["Pb", "1a", 0.4863, 0.2539, 0.7453], ["Bi", "1a", 0.4714, 0.7508, 0.2736], ["Bi", "1a", 0.9217, 0.5365, 0.4942], ["Ni", "1a", 0.8021, 0.0922, 0.3363], ["Ti", "1a", 0.2528, 0.8674, 0.6097], ["Ti", "1a", 0.2894, 0.3515, 0.1048], ["Ti", "1a", 0.7756, 0.6088, 0.8586], ["O", "1a", 0.062, 0.213, 0.7011], ["O", "1a", 0.064, 0.7049, 0.7026], ["O", "1a", 0.0733, 0.4531, 0.9509], ["O", "1a", 0.0921, 0.9381, 0.451], ["O", "1a", 0.0931, 0.6991, 0.2042], ["O", "1a", 0.1, 0.1925, 0.2054], ["O", "1a", 0.567, 0.46, 0.9455], ["O", "1a", 0.5716, 0.9586, 0.9477], ["O", "1a", 0.5821, 0.9262, 0.4465], ["O", "1a", 0.5831, 0.7018, 0.6935], ["O", "1a", 0.5873, 0.4719, 0.447], ["O", "1a", 0.5877, 0.2113, 0.1884]]}}, "values": {"formation_energy_eV_per_atom": -2.227, "energy_above_hull_meV_per_atom": 22, "band_gap_eV": 2.71, "gap_is_direct": true, "least_direct_gap_eV": 2.71, "density_g_per_cm3": 7.71, "volume_Å3_per_atom": 13.22, "magnetic_order": "antiferromagnetic", "kind_of_order_is_decided_in_this_method": true, "net_moment_μB_per_formula_unit": 0.0, "formation_energy_with_spin_orbit_eV_per_atom": -2.151, "band_gap_with_spin_orbit_eV": 2.47, "dimensions_of_bonding": 3, "is_polar": true, "nearest_neighbours_Å": {"Ti–O": 1.74, "Ni–O": 1.98, "Bi–O": 2.15, "Pb–O": 2.41}, "neighbours": {"Pb1 and Pb2": "8 O at 2.41 to 2.96 Å [more O from 3.33 Å]", "Bi1": "8 O (4 at 2.22 to 2.33 and 4 at 2.81 to 2.93 Å)", "Bi2": "7 O (3 at 2.15 to 2.24 and 4 at 2.67 to 2.80 Å) [2 more O at 3.34 to 3.41 Å]", "Ni": "6 O (5 at 1.98 to 2.05 and 1 at 2.66 Å)", "Ti1": "6 O (5 at 1.77 to 2.06 and 1 at 2.53 Å) [TiO₆ octahedron, uneven bonds, angles 70 to 106°]", "Ti2": "5 O (1 at 1.76, 3 at 1.96 and 1 at 1.98 Å) [TiO₅ square pyramid]", "Ti3": "5 O (1 at 1.74 and 4 at 1.95 to 2.01 Å) [TiO₅ square pyramid; 1 more O at 2.67 Å]", "O1 and O8": "1 Ti at 1.74 to 1.77 Å, 3 Pb at 2.71 to 2.96 Å and 1 Bi at 2.80 to 2.81 Å", "O2": "2 Ti at 1.90 and 2.01 Å (156° apart), 1 Pb at 2.41 Å and 1 Bi at 2.79 Å", "O3 and O7": "2 Ti at 1.95 to 1.96 Å (153 to 155° apart) and 2 Pb at 2.48 to 2.61 Å", "O4": "1 Ti at 1.90 Å, 1 Ni at 2.05 Å and 2 Bi at 2.22 and 2.74 Å", "O5": "1 Ti at 1.76 Å, 1 Ni at 2.66 Å, 3 Bi (1 at 2.67, 1 at 2.88 and 1 at 2.93 Å) and 1 Pb at 2.87 Å", "O6 and O12": "1 Ti at 1.96 to 1.98 Å, 1 Ni at 2.02 to 2.04 Å, 1 Bi at 2.24 to 2.25 Å and 1 Pb at 2.43 to 2.44 Å", "O9": "1 Ni at 2.02 Å, 1 Ti at 2.06 Å and 2 Bi at 2.21 and 2.33 Å", "O10": "2 Ti at 1.99 and 2.06 Å, 1 Bi at 2.24 Å and 1 Pb at 2.62 Å", "O11": "1 Ni at 1.98 Å, 2 Bi at 2.15 and 2.85 Å, 1 Ti at 2.53 Å and 1 Pb at 2.65 Å"}, "shortest_distances_of_other_pairs_Å": {"Bi–Ti": 3.17, "Bi–Ni": 3.22, "Pb–Ni": 3.28, "Pb–Ti": 3.32, "Bi–Bi": 3.59, "Pb–Bi": 3.63, "Ti–Ti": 3.8, "Ni–Ti": 3.83, "Pb–Pb": 3.93}, "lowest_mixture_of_other_formulas": [{"formula": "PbTiO3", "space_group": "P4mm", "share_of_atoms": 0.5, "formation_energy_eV_per_atom": -2.552, "structure_is_from": "the Materials Project"}, {"formula": "Bi4Ti3O12", "space_group": "Aea2", "share_of_atoms": 0.297, "formation_energy_eV_per_atom": -2.321, "structure_is_from": "the Materials Project"}, {"formula": "Bi12TiO20", "space_group": "I23", "share_of_atoms": 0.103, "formation_energy_eV_per_atom": -1.561, "structure_is_from": "the Materials Project"}, {"formula": "NiO", "space_group": "Fm-3m", "share_of_atoms": 0.1, "formation_energy_eV_per_atom": -1.234, "structure_is_from": "the Materials Project"}], "energy_above_that_mixture_meV_per_atom": 22}, "notes_on_the_results": {"notes": ["DFT reaches this structure both by itself and after a learned potential has taken the relaxation's first steps. No distortion of lower symmetry was looked for, except any that an order of spins or orbitals brings, so the crystal may be unstable against one.", "The crystal's relaxation moved far from the starting structure.", "Through its 8 O, Pb1 shares faces with 2 Pb, 2 Bi and 1 Ni, edges with 3 Ti, and corners with 2 Pb, 2 Bi and 4 Ti. Through its 8 O, Pb2 shares faces with 2 Pb, 1 Bi and 1 Ti, edges with 1 Bi and 3 Ti, and corners with 2 Pb, 2 Bi, 1 Ni and 3 Ti. Through its 8 O, Bi1 shares faces with 2 Pb, 1 Bi, 2 Ni and 1 Ti, edges with 1 Bi and 1 Ti, and corners with 2 Pb, 2 Bi, 1 Ni and 3 Ti. Through its 7 O, Bi2 shares faces with 1 Pb, 1 Bi, 1 Ni and 1 Ti, edges with 1 Pb, 1 Bi and 2 Ti, and corners with 2 Pb, 1 Ni and 2 Ti. Through its 6 O, Ni shares faces with 1 Pb and 3 Bi, and corners with 1 Pb, 2 Bi and 6 Ti. Through its 6 O, Ti1 shares faces with 1 Pb and 2 Bi, an edge with 1 Bi, and corners with 3 Pb, 1 Bi, 3 Ni and 2 Ti (Ti–O–Ti 153 to 156°). Through its 5 O, Ti2 shares edges with 3 Pb and 1 Bi, and corners with 1 Pb, 3 Bi, 3 Ni and 2 Ti (Ti–O–Ti 153 to 155°). Through its 5 O, Ti3 shares edges with 3 Pb and 1 Bi, and corners with 3 Pb, 1 Bi and 4 Ti (Ti–O–Ti 153 to 156°).", "The formation energy is relative to fcc Pb, rhombohedral Bi, Ni's fitted energy, Ti's fitted energy and O₂'s fitted energy.", "Occupations of the d shells' natural orbitals, out of 1 for each spin, with U = 2.4 eV on Ni and 1.4 eV on Ti: Ni, majority 1.00 × 3, 0.99 × 2 and minority 0.99 × 3, 0.15, 0.13; Ti1, 0.29, 0.27, 0.20 × 2, 0.15 in both spins; Ti2, 0.29, 0.27, 0.20 × 2, 0.14 in both spins; Ti3, 0.29, 0.27, 0.21, 0.20, 0.14 in both spins.", "Its band edges weren't searched for again with spin–orbit coupling, so its gap with that may be too wide."]}, "run_times": {"relaxation_and_ground_state": ["The learned potential PET-OMat, first guess at the structure, which DFT may not use (20 atoms): 12 s on 4 vCPUs (AMD EPYC).", "r²SCAN+U single point, 4 runs (20 atoms): from 27 s (32 k-points, spin-polarised) to 2.3 min (168 k-points, spin-polarised) on 4 vCPUs, summing to 3.9 min.", "r²SCAN+U single point, 19 runs (spin-polarised): from 16 s (20 atoms, 48 k-points, light settings) to 4.8 min (40 atoms, 72 k-points, light settings) on 16 vCPUs (Intel Xeon), summing to 22 min.", "r²SCAN+U relaxation, 5 runs (spin-polarised): from 29 s (20 atoms, 24 k-points, 2 steps) to 4.5 min (40 atoms, 16 k-points, 22 steps) on 4 vCPUs, summing to 10 min.", "r²SCAN+U relaxation (40 atoms, 24 k-points, spin-polarised, 2 steps): 32 s on 16 vCPUs (Intel Xeon 6975P-C).", "r²SCAN+U single point with band energies, 3 runs (40 atoms, spin-polarised): from 25 s (12 k-points, bands at 10 k-points) to 2.6 min (84 k-points, bands at 85 k-points) on 16 vCPUs, summing to 4.2 min.", "r²SCAN+U+SOC single point with band energies (40 atoms, 12 k-points, bands at 10 k-points): 1.9 min on 16 vCPUs (Intel Xeon).", "Together these used 8.6 vCPU-hours."]}}